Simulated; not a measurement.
{"formula": "ScPd8Bi2", "space_group": "C2/m", "property": "optical response and colour of a metal", "method": {"name": "r²SCAN", "program": "dft", "known_error": "In our tests on 21 metals, its reflectance near 633 nm missed the measured one by 4 percentage points in the median, but by 19 to 28 in copper, TiN and AuAl₂, and in an earlier test by 38 in VN."}, "notes": ["The spectrum is that of independent particles, without local fields or spin–orbit coupling. The free electrons' damping isn't calculated, but taken as 0.1 eV. The transitions between bands are smeared by 0.1 eV, and their lifetimes, which would smooth peaks and dips, are left out.", "A reflectance is a flat surface's at normal incidence, and the colour is that of its mirror reflection in daylight. They and ε are means over polarisations. The film is free-standing and has that mean ε, and the sunlight is AM1.5G. The sphere is far smaller than the wavelength, and a value for a range is a mean over photon energy.", "The lowest plasmon is taken as the first energy at which ε₁ rises through zero with an ε₂ under 2, or under 5 if that zero is sharp."], "values": {"unscreened_plasma_energy_of_free_electrons_eV": 3.38, "least_unscreened_plasma_energy_over_polarisations_eV": 2.96, "polarisation_of_plasmon_and_onset": "in the direction in which the crystal conducts best", "lowest_plasmon_eV": null, "interband_onset_eV": null, "reflectance_percent": {"450 nm": 56, "550 nm": 57, "633 nm": 59, "650 nm": 60}, "permittivity_at_633_nm": {"ε1": -3.5, "ε2": 24}, "interband_ε2": {"0.5 eV": 78, "0.75 eV": 56, "1 eV": 38, "1.25 eV": 31, "1.5 eV": 29, "2 eV": 23, "3 eV": 15, "5 eV": 7.1}, "plasmonic_quality_−ε1/ε2_at_633_nm": 0.15, "colour_CIELAB": {"L*": 80, "a*": 2, "b*": 2, "C*": 2}, "sunlight_absorbed_by_an_opaque_piece_percent": 39, "daylight_through_a_10_nm_film_percent": 21, "width_of_hyperbolic_range_eV": 0.0, "absorption_of_a_small_sphere_in_water_um2_per_um3": {"400 to 700 nm": 14, "700 to 1350 nm": 4.6}, "mean_interband_ε2_from_800_to_2500_nm": 43}, "structure": {"cell": {"a": 15.297, "b": 4.07, "c": 6.514, "beta": 109.54}, "sites": [["Sc", "2a", 0, 0, 0], ["Pd", "4i", 0.0818, 0, 0.4507], ["Pd", "4i", 0.1726, 0, 0.9272], ["Pd", "4i", 0.3657, 0, 0.8085], ["Pd", "4i", 0.4626, 0, 0.2606], ["Bi", "4i", 0.2971, 0, 0.3397]], "relaxed_in": "r²SCAN", "starting_structure": "a calculated one from the Alexandria database"}, "ground_state": {"method": "r²SCAN", "program": "dft", "energy_above_hull_meV_per_atom": 40, "magnetic_order": "none"}, "notes_on_the_results": {"notes": ["The free electrons' plasma energy is 3.38 eV (3.9 at 47° from a, 3.3 along b and 3.0 at 27° from c). The plasmon is given for light polarised in the direction in which the crystal conducts best. That polarisation's ε₁ first rises through zero at 10.20 eV, but with an ε₂ of 2.2 that is too damped to count as a plasmon. With such a loss a zero counts only if its width is under a fifth of its energy, and this one's width is 8.64 eV. That polarisation has no plasmon up to 24 eV.", "For light polarised in the direction in which the crystal conducts best, the ε₂ of the transitions between bands is already over 1 at 0.3 eV, the lowest energy that is looked at, so no onset is given.", "At 633 nm, depending on the polarisation, the reflectance runs from 57 to 62%, a contrast of 5 points.", "The absorption of a small sphere of it in water has no strong, clear peak between 0.5 and 5 eV, but rises to 74 μm² per μm³ by 5 eV. The sphere's plasmon needs ε₁ near −3.5 and a small ε₂.", "From 1.05 eV to 1.75 eV, ε₁ is negative for one polarisation and positive for another, and that is the widest of several such stretches. But to count as hyperbolic it has to be larger in size than ε₂ in both, and no such range is 0.05 eV wide. Within that stretch it comes nearest at 1.40 eV, where ε is −3.6 + 31i at 47° from c and 3.4 + 29i at 27° from a."]}, "run_times": {"this_property": ["r²SCAN single point with independent-particle optics (11 atoms, 405 k-points, 196 bands, k·p interpolation between the k-points): 4.2 min on 16 vCPUs (Intel Xeon)."]}}